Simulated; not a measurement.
{"what": "The passage of one Y atom through monolayer 1H-NbS₂ with no defect.", "series": ["Metals through monolayer 1H-NbS₂ with no defect (the metal changes)", "Y through openings in monolayer 1H-NbS₂ (the opening changes)", "Y through sheets with no defect (the sheet changes)"], "method": "Plane-wave PAW DFT in our DFT code, with a smooth cutoff about 330 eV, Gaussian smearing of 0.1 eV, a dipole correction and a search for lower electronic states at each minimum and top. Structures, and every value that names no other method, are from rev-vdW-DF2 on a shifted 2×2 k-mesh, at its own lattice constant. The values of r²SCAN+rVV10, RPBE are single points at those structures, and not their own minima or saddles. RPBE has no dispersion. In our tests r²SCAN+rVV10 made cells of this sheet magnetic with no guest, which is probably false and makes that method's values noisy. Each value under energies includes the change that rev-vdW-DF2 gave on a shifted 4×4 k-mesh. The periodic cell is neutral, with one guest, and the sheet free-standing, with no substrate, metal film or field. Energies are static, with no zero-point or thermal terms, and with collinear spin and no spin–orbit coupling.", "search": "The learned potential PET-MAD-S 1.6 proposed the structures: it dropped the atom on up to ten spots of each face (or of one, where they're alike) and put it at 16 random places in the sheet, all within 2.5 Å of the cell's middle, and relaxed 9 ways through, of which 3 had their minima relaxed in DFT. The minima and tops given here were then relaxed in rev-vdW-DF2, with every atom free and the cell fixed, the tops by a climbing elastic band. The atom was also dropped on any of the usual sites that those lacked in rev-vdW-DF2 itself. The path is the lowest over all those hops, which may be joined through copies by symmetry. Hops that looked far lower than the highest weren't climbed. No path was tried on which the atom stays behind in place of one of the sheet's, so a lower route may exist.", "lab_check": "The barriers are unchecked, as we found no measured one for a metal's passage through a known opening. Against related measurements, mostly on supported sheets or bulk crystals, r²SCAN+rVV10 missed two of our marks. Taking a top under the free atom's energy plus 0.3 eV as passable, it gave 4 of 5 reported outcomes (3 of them inferred with DFT's help), but not the only one that was blocked, Au at bilayer silica. For K on graphene it gave a binding 46% (0.46 eV) stronger, and a height just over 7% lower, than those on graphite, against marks of 25% and 7%. It met our marks on 6 bond lengths in graphene's holes (1.2% off on average; 4 are EXAFS fits of N-doped carbon powders) and on adatoms' sites and magnetism (5 of 6 right, but not Co's site).", "known_errors": "The search can miss a lower path or minimum. A second one, with other random starts and twice the effort, moved 5 of 58 random cases' barriers by over 0.1 eV: one down by 0.4 eV (53%), and four up by 8 to 14%. Another learned potential led DFT to a barrier over 0.1 eV lower in 2 of 27 (by 4 to 5%), and to such a deeper minimum in 1 of 28 (by 7% of its binding). Cells about twice as large moved 10 barriers by 0.05 eV on average (1.5% of their mean, but 45% of the smallest), and their binding energies by up to 7%, though the cases that depend most on the k-mesh weren't among them. In 4 cases VASP, on the same structures, differed by up to 0.02 eV in the barrier (at most 8%) and up to 0.13 eV in the binding energy (29% of that one).", "definitions": "A minimum counts if the guest has pulled none of the sheet's atoms from its place, or else only where no other was found. A landing is the lowest such one that an atom dropped from that side relaxed into, which can lie within the sheet, or at which the proposed paths stopped at over 2.1 Å from the middle on that side, if the way from there has the same top. A barrier is the path's top over that landing, so it leaves out the energy to get away again afterwards. The binding energy is the free atom's and the empty sheet's, less that of the deepest minimum that counts, which needn't lie on the path. A height is over the sheet's middle plane, as that lies about the atom. The solid metal is hcp Y.", "empty_sheet": {"cell": "Nb16S32", "unstrained_lattice_constant_A": 3.332, "faces_are_alike": true, "widest_straight_channel_radius_to_the_nuclei_A": 1.91, "cell_moment_muB": {"rev-vdW-DF2": 0.0, "r²SCAN+rVV10": 0.0, "RPBE": 0.03}, "work_function_of_the_upper_face_eV": 6.26}, "free_atom_moment_muB": {"rev-vdW-DF2": 1.0, "r²SCAN+rVV10": 1.0, "RPBE": 1.0}, "energies": {"barrier_from_above_eV": {"rev-vdW-DF2": 4.56, "r²SCAN+rVV10": 4.87, "RPBE": 4.43}, "binding_energy_eV": {"rev-vdW-DF2": 7.2, "r²SCAN+rVV10": 7.02, "RPBE": 6.4}, "top_over_the_free_atom_eV": {"rev-vdW-DF2": -2.63, "r²SCAN+rVV10": -2.16, "RPBE": -1.98}, "deepest_minimum_over_the_solid_metal_eV": {"rev-vdW-DF2": -2.97}, "top_over_the_solid_metal_eV": {"rev-vdW-DF2": 1.6}}, "agreement": {"barrier_from_above": "The 3 functionals span 0.44 eV (10% of rev-vdW-DF2's value), and agree on the sign.", "binding_energy": "The 3 functionals span 0.80 eV (11% of rev-vdW-DF2's value), and agree on the sign.", "top_over_the_free_atom": "The 3 functionals span 0.65 eV (25% of rev-vdW-DF2's value), and agree on the sign."}, "rates": {"about": "log₁₀ of the passages a second of an atom at the upper landing, by Arrhenius's law with an assumed, and not calculated, attempt frequency of 10¹³ per second. It leaves out getting away on the far side, and the atom's leaving by easier ways.", "at_100_C": {"rev-vdW-DF2": -48.6, "r²SCAN+rVV10": -52.8, "RPBE": -46.8, "spread_in_decades": 5.9}, "at_400_C": {"rev-vdW-DF2": -21.1, "r²SCAN+rVV10": -23.5, "RPBE": -20.2, "spread_in_decades": 3.3}}, "landing_from_above": {"height_A": 2.92, "nearest_neighbours_A": {"S": [2.47, 2.47, 2.47], "Nb": [3.51, 3.52, 3.52]}, "guest_hirshfeld_moment_muB": 0.0, "guest_bader_charge_e": 1.77, "largest_move_of_a_sheet_atom_A": 0.15, "cell_moment_muB": {"rev-vdW-DF2": 0.0, "r²SCAN+rVV10": 0.87, "RPBE": 0.49}, "work_function_of_the_upper_face_eV": 4.67}, "top_of_the_path": {"height_A": 0.99, "nearest_neighbours_A": {"S": [2.5, 2.6, 2.65, 2.74, 2.87, 3.11], "Nb": [3.12, 3.2, 3.55, 3.55]}, "guest_hirshfeld_moment_muB": 0.0, "guest_bader_charge_e": 1.8, "sheet_bonds_opened": ["Nb–S from 2.49 to 5.17 Å", "Nb–S from 2.48 to 4.16 Å", "Nb–S from 2.49 to 4.38 Å", "Nb–S from 2.47 to 3.46 Å"], "sheet_bonds_made": ["Nb–S from 4.14 to 2.71 Å", "Nb–S from 4.15 to 2.78 Å"], "largest_move_of_a_sheet_atom_A": 2.21, "cell_moment_muB": {"rev-vdW-DF2": 0.0, "r²SCAN+rVV10": 0.51, "RPBE": 0.0}, "work_function_of_the_upper_face_eV": 5.57, "energy_of_bending_the_sheet_alone_eV": 6.42}, "path": {"about": "From above to below, in rev-vdW-DF2, without the finer mesh. Energies count from the landing from above, and the images' include the smearing's entropy.", "steps": [{"minimum_eV": 0.0, "height_A": 2.92, "nearest_neighbours_A": {"S": [2.47, 2.47, 2.47], "Nb": [3.51, 3.52, 3.52]}}, {"hop": "climbed", "top_eV": 4.61, "images_height_A": [2.92, 3.22, 0.99, 0.67, 0.53, -1.18, -0.67, 0.65, 0.57], "images_eV": [0.0, 3.11, 4.62, 4.18, 3.3, 3.15, 4.23, 4.19, 3.29], "images_cell_moment_muB": [0, 0, 0, 0, 0, 0, 0, 0, 0], "its_dips_relaxed": [{"minimum_eV": 3.15, "height_A": -1.15, "nearest_neighbours_A": {"S": [2.5, 2.53, 2.56, 2.77, 2.79], "Nb": [3.28, 3.28, 3.35, 3.53, 3.68]}}]}, {"minimum_eV": 3.29, "height_A": 0.57, "nearest_neighbours_A": {"S": [2.54, 2.58, 2.68, 2.76, 2.78, 2.8], "Nb": [3.19, 3.32, 3.39, 3.61, 3.63]}}, {"hop": "climbed", "top_eV": 3.73, "images_height_A": [0.57, -0.2, -1.08, -1.37, -2.12, -2.23, -3.1, -3.11, -2.92], "images_eV": [3.29, 3.73, 3.16, 3.12, 3.14, 2.2, 1.11, 0.58, 0.0], "images_cell_moment_muB": [0, 0, 0, 0, 0, 0, 0, 0, 0]}, {"minimum_eV": 0.0, "height_A": -2.92, "nearest_neighbours_A": {"S": [2.47, 2.47, 2.47], "Nb": [3.51, 3.52, 3.52]}}], "higher_paths_tops_eV": [4.72]}, "structures": {"about": "Cartesian positions in Å, from rev-vdW-DF2, of the guest and of 24 of the sheet's atoms about its way.", "cell": [[13.329, 0.0, 0.0], [-6.664, 11.543, 0.0], [0.0, 0.0, 17.0]], "empty": ["Nb 0.02 1.92 0.00", "S 1.66 0.96 1.58", "S 1.66 0.96 -1.58", "Nb -1.67 4.81 0.00", "S -0.01 3.85 1.56", "S -0.01 3.85 -1.56", "Nb 1.66 -0.95 0.00", "S 3.32 -1.92 1.56", "S 3.32 -1.92 -1.56", "Nb 3.31 1.93 0.00", "S -5.00 0.96 1.58", "S -5.00 0.96 -1.58", "Nb -5.00 -0.96 0.00", "S -3.34 -1.92 1.56", "S -3.34 -1.92 -1.56", "Nb -3.35 1.93 0.00", "S -1.67 0.96 1.55", "S -1.67 0.96 -1.55", "S -3.33 3.85 1.58", "S -3.33 3.85 -1.58", "Nb -0.02 -3.84 0.00", "Nb -1.66 -0.98 0.00", "S 0.00 -1.92 1.57", "S 0.00 -1.92 -1.57"], "landing_from_above": ["Y 0.01 0.00 2.95", "Nb -0.01 1.96 0.04", "S 1.79 1.03 1.60", "S 1.65 0.96 -1.49", "Nb -1.66 4.78 0.00", "S 0.00 3.87 1.60", "S 0.00 3.84 -1.55", "Nb 1.70 -0.98 0.03", "S 3.35 -1.94 1.60", "S 3.32 -1.92 -1.55", "Nb 3.39 1.95 -0.04", "S -5.03 0.98 1.54", "S -5.01 0.95 -1.58", "Nb -4.97 -0.95 0.00", "S -3.35 -1.94 1.60", "S -3.32 -1.92 -1.55", "Nb -3.37 1.95 -0.04", "S -1.79 1.03 1.61", "S -1.65 0.95 -1.50", "S -3.37 3.87 1.53", "S -3.33 3.86 -1.58", "Nb 0.01 -3.91 -0.04", "Nb -1.70 -0.97 0.04", "S 0.00 -2.07 1.60", "S 0.00 -1.91 -1.49"], "top_of_the_path": ["Y -0.46 0.31 1.16", "Nb 0.46 2.19 -1.27", "S 1.86 1.04 0.59", "S 2.14 1.07 -2.55", "Nb -1.66 4.87 -0.14", "S -0.02 3.38 0.94", "S -0.08 4.25 -2.16", "Nb 2.12 -0.83 -0.98", "S 3.18 -1.72 1.06", "S 3.81 -2.03 -2.04", "Nb 3.59 2.09 -0.62", "S -5.39 1.27 1.91", "S -4.80 0.87 -1.22", "Nb -5.00 -0.88 0.70", "S -4.34 -2.73 2.46", "S -3.08 -1.81 -0.51", "Nb -3.49 2.00 0.41", "S -2.87 0.16 2.14", "S -1.62 1.09 -1.08", "S -3.26 4.01 1.67", "S -3.39 3.79 -1.43", "Nb -0.01 -3.86 0.33", "Nb -2.24 -2.19 1.75", "S 0.03 -2.09 2.39", "S -0.02 -1.68 -0.85"]}, "run_times": ["relaxation with rev-vdW-DF2 in our DFT code (3 atoms): 11 s on 8 vCPUs (AMD EPYC).", "starting structures, relaxed by the learned potential PET-MAD-S 1.6 (48 atoms): 43 s on 4 vCPUs (AMD EPYC).", "rev-vdW-DF2 relaxations in our DFT code, with searches for lower electronic states, 15 runs (48 to 49 atoms): 60 to 687 s each on 16 vCPUs (AMD EPYC, Intel Xeon).", "a search for resting places and paths, by the learned potential PET-MAD-S 1.6 (49 atoms): 722 s on 8 vCPUs (Intel Xeon).", "rev-vdW-DF2 climbing elastic band in our DFT code, with a search for lower electronic states at its top, 8 runs (49 atoms): 305 to 1,106 s each on 16 vCPUs (AMD EPYC, Intel Xeon).", "single points in our DFT code, with searches for lower electronic states, by rev-vdW-DF2, r²SCAN+rVV10, RPBE, 4 runs (1 to 49 atoms): 60 to 1,466 s each on 16 vCPUs (AMD EPYC, Intel Xeon).", "single points in our DFT code, with searches for lower electronic states, by rev-vdW-DF2 (48 atoms): 60 s on 16 vCPUs (AMD EPYC).", "rev-vdW-DF2 relaxation of the solid metal in our DFT code (2 atoms): 22 s on 8 vCPUs (AMD EPYC)."]}